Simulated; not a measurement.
{"formula": "Sr2PdAu4Ge3", "space_group": "P-4m2", "property": "orbital make-up of the electronic states", "method": {"name": "r²SCAN, with Löwdin's projections of the states", "program": "our DFT code", "known_error": "In our tests on 61 crystals, our DFT code and VASP agreed within 0.05 eV on a centre and 1 point on a share nine times in ten, but another choice of orbitals often changes a share by 10 to 60% of itself, and typically moves a centre by 0.1 eV, or by 0.3 for an early metal's d and 0.7 for a metal's p."}, "notes": ["Our DFT code projects the states on free atoms' orbitals, made orthogonal by Löwdin's method, and our own script averages over energy, so counts and shares are approximate.", "A shell's centre is the mean energy of the middle 80% of its filled states, over all its element's atoms, and its marks are the means around their 10% and 90% points. Its count includes its share of the bonds, so a formally empty shell has one too.", "Energies are from the Fermi level, and states are counted down to −12 eV, or −17 for Ge 4s and Ge 4p. A shell may have gaps between its marks, so its centre is a mean and needn't be a level. Weight in a distant band can pull a mark far out, and the centre too.", "Densities of states are of both spins, and are converged to about 5%, except beside narrow peaks and in dips. Those at the Fermi level are averaged over about 0.1 eV, so beside a steep edge they take in its tail.", "The rest of the states lies in shells that aren't named, such as most elements' outer s, or in no orbital, as between the atoms. Most metals' empty p shells aren't projected on, so their neighbours' counts and shares take in part of that weight.", "The empty d shell of Sr is projected on for the shares, and not for the counts.", "The d shell of Sr is wide enough to take in part of the neighbours' states, so its weight at the Fermi level can be too high.", "These states are calculated without spin–orbit coupling, which would split Au 5d."], "structure": {"cell": {"a": 4.461, "c": 10.756}, "sites": [["Sr", "2g", 0, 0.5, 0.2461], ["Pd", "1a", 0, 0, 0], ["Au", "1c", 0.5, 0.5, 0.5], ["Au", "1d", 0, 0, 0.5], ["Au", "2g", 0, 0.5, 0.861], ["Ge", "1b", 0.5, 0.5, 0], ["Ge", "2g", 0, 0.5, 0.6284]], "relaxed_in": "r²SCAN", "starting_structure": "a calculated one from the Alexandria database"}, "values": {"filled_shells": {"Pd 4d": {"electrons_per_atom": 9.5, "centre_eV": -2.22, "lower_mark_eV": -4.8, "upper_mark_eV": -1.1}, "Au 5d": {"electrons_per_atom": 9.6, "centre_eV": -4.98, "lower_mark_eV": -6.1, "upper_mark_eV": -3.2}, "Ge 4s": {"electrons_per_atom": 1.7, "centre_eV": -8.6, "lower_mark_eV": -10.4, "upper_mark_eV": -2.2}, "Ge 4p": {"electrons_per_atom": 3.3, "centre_eV": -3.2, "lower_mark_eV": -6.2, "upper_mark_eV": -0.4}}, "states_at_the_fermi_level_per_eV_per_atom": 0.43, "mean_states_per_eV_per_atom_in_ranges_from_the_fermi_level": {"−1.5 to 0 eV": 0.54, "−0.3 to 0 eV": 0.46, "0 to 0.3 eV": 0.38, "0 to 1.5 eV": 0.33}, "shares_at_the_fermi_level_percent": {"Ge 4p": 44, "Sr 4d": 17, "Au 5d": 13, "Pd 4d": 9, "Ge 4s": 4, "the rest": 13}, "states_at_the_fermi_level_per_eV_per_atom_of_its_element": {"Sr 4d": 0.36, "Pd 4d": 0.38, "Au 5d": 0.14, "Ge 4s": 0.055, "Ge 4p": 0.64}}, "ground_state": {"method": "r²SCAN", "program": "our DFT code", "energy_above_hull_meV_per_atom": 79, "magnetic_order": "none"}, "notes_on_the_results": {"notes": ["Within 1.5 eV of the Fermi level the density of states, per eV and atom and averaged over about 0.1 eV, is highest (0.87) at the lower end of that range. Within 1.5 eV of the Fermi level it is lowest (0.27) at +0.85 eV."]}, "run_times": {"this_property": ["Our DFT code, r²SCAN single point with density of states, 2 runs (10 atoms, 256 k-points, 1,350-point k-mesh for the density of states): 27 to 67 s each on 16 vCPUs.", "Of these, the runs added for the analysis of the shells (methods run: r²SCAN) used 18 vCPU-minutes.", "Of these, the runs added for the analysis of the Fermi level (methods run: r²SCAN) used 7.2 vCPU-minutes.", "A calculation may also rest on runs that weren't added for it."]}}